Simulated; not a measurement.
{"formula": "AgAl8", "space_group": "I4/mmm", "property": "electric field gradients and quadrupole couplings", "method": {"name": "r²SCAN", "program": "dft", "known_error": "In our tests on 74 crystals, 83 quadrupole couplings of various elements lay typically 10% from the measured ones, and within 25% four times in five, though small ones can be far off."}, "notes": ["The gradients are for atoms at rest. Vzz is the tensor's principal value of largest size. A coupling is the size of eQVzz/h, for the isotope's tabulated quadrupole moment Q (Stone, IAEA, INDC(NDS)-0833, 2021). A site's number counts its element's sites in the structure's order."], "caution": "Some of these results are doubtful; see the notes after them.", "values": {"sites": {"Ag": {"Vzz_1e21_V_per_m2": 0.74, "asymmetry": 0.0}, "Al1": {"Vzz_1e21_V_per_m2": -0.41, "asymmetry": 0.02, "Vzz_axis": "at right angles to c", "isotope": "27Al", "quadrupole_coupling_size_MHz": 1.45, "highest_NQR_line_MHz": 0.435}, "Al2": {"Vzz_1e21_V_per_m2": -0.25, "asymmetry": 0.37, "Vzz_axis": "along c", "isotope": "27Al", "quadrupole_coupling_size_MHz": 0.897, "highest_NQR_line_MHz": 0.262}}}, "structure": {"cell": {"a": 8.53, "c": 3.989}, "sites": [["Ag", "2a", 0, 0, 0], ["Al", "8h", 0.3331, 0.3331, 0], ["Al", "8i", 0.3335, 0, 0]], "relaxed_in": "r²SCAN", "starting_structure": "a calculated one from the Alexandria database"}, "ground_state": {"method": "r²SCAN", "program": "dft", "energy_above_hull_meV_per_atom": 35, "magnetic_order": "none"}, "notes_on_the_results": {"notes": ["At Al1, a coarser mesh of k-points changes the gradient by 12%.", "By Löwdin's projections, Al1's p orbital along the axis of Vzz holds 0.71 electrons, and the two across it 0.73 each on average; Al2's p orbital along the axis of Vzz holds 0.68 electrons, and the two across it 0.69 each on average. These counts move charge from anions to cations, so they compare only between sites with like neighbours, and to about 0.03 electron. In our tests an imbalance of under 0.2 electron followed the gradient poorly.", "At Ag, a coarser mesh of k-points may change the gradient by up to a quarter, or by 0.04 × 10²¹ V/m² where it is small."]}, "run_times": {"this_property": ["r²SCAN single point with electric field gradients (9 atoms, 3,000 k-points): 6 s on 16 vCPUs (AMD EPYC).", "r²SCAN single point with electric field gradients (9 atoms, 1,296 k-points): 12 s on 4 vCPUs (AMD EPYC).", "r²SCAN single point (9 atoms, 648 k-points): 11 s on 4 vCPUs (AMD EPYC).", "Together these used 3.1 vCPU-minutes."]}}